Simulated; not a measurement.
{"formula": "CaScNi2Al4", "space_group": "Amm2", "property": "orbital make-up of the electronic states", "method": {"name": "r²SCAN, with Löwdin's projections of the states", "program": "our DFT code", "known_error": "In our tests on 61 crystals, our DFT code and VASP agreed within 0.05 eV on a centre and 1 point on a share nine times in ten, but another choice of orbitals often changes a share by 10 to 60% of itself, and typically moves a centre by 0.1 eV, or by 0.3 for an early metal's d and 0.7 for a metal's p."}, "notes": ["Our DFT code projects the states on free atoms' orbitals, made orthogonal by Löwdin's method, and our own script averages over energy, so counts and shares are approximate.", "A shell's centre is the mean energy of the middle 80% of its filled states, over all its element's atoms, and its marks are the means around their 10% and 90% points. Its count includes its share of the bonds, so a formally empty shell has one too.", "Energies are from the Fermi level, and states are counted down to −12 eV, or −17 for Sc 3d and Al 3p. A shell may have gaps between its marks, so its centre is a mean and needn't be a level. Weight in a distant band can pull a mark far out, and the centre too.", "Densities of states are of both spins, and are converged to about 5%, except beside narrow peaks and in dips. Those at the Fermi level are averaged over about 0.1 eV, so beside a steep edge they take in its tail.", "The rest of the states lies in shells that aren't named, such as most elements' outer s, or in no orbital, as between the atoms. Most metals' empty p shells aren't projected on, so their neighbours' counts and shares take in part of that weight.", "The empty d shell of Ca is projected on for the shares, and not for the counts.", "The d shells of Ca and Sc are wide enough to take in part of the neighbours' states, so their weight in the filled states and at the Fermi level can be too high."], "values": {"filled_shells": {"Sc 3d": {"electrons_per_atom": 1.8, "centre_eV": -1.8, "lower_mark_eV": -5.0, "upper_mark_eV": -0.2}, "Ni 3d": {"electrons_per_atom": 8.9, "centre_eV": -2.16, "lower_mark_eV": -3.2, "upper_mark_eV": -1.2}, "Al 3p": {"electrons_per_atom": 2.5, "centre_eV": -2.89, "lower_mark_eV": -6.4, "upper_mark_eV": -0.5}}, "states_at_the_fermi_level_per_eV_per_atom": 0.49, "mean_states_per_eV_per_atom_in_ranges_from_the_fermi_level": {"−1.5 to 0 eV": 0.63, "−0.3 to 0 eV": 0.48, "0 to 0.3 eV": 0.46, "0 to 1.5 eV": 0.43}, "shares_at_the_fermi_level_percent": {"Al 3p": 39, "Sc 3d": 23, "Ni 3d": 15, "Ca 3d": 10, "the rest": 13}, "states_at_the_fermi_level_per_eV_per_atom_of_its_element": {"Ca 3d": 0.39, "Sc 3d": 0.91, "Ni 3d": 0.29, "Al 3p": 0.38}}, "structure": {"cell": {"a": 6.882, "b": 4.01, "c": 9.82}, "sites": [["Ca", "2a", 0, 0, 0], ["Sc", "2b", 0.5, 0, 0.119], ["Ni", "2a", 0, 0, 0.2757], ["Ni", "2b", 0.5, 0, 0.8468], ["Al", "4c", 0.2015, 0, 0.7166], ["Al", "4c", 0.3096, 0, 0.4013]], "relaxed_in": "r²SCAN", "starting_structure": "a calculated one from the Open Quantum Materials Database"}, "ground_state": {"method": "r²SCAN", "program": "our DFT code", "energy_above_hull_meV_per_atom": 38, "magnetic_order": "none"}, "notes_on_the_results": {"notes": ["Within 1.5 eV of the Fermi level the density of states, per eV and atom and averaged over about 0.1 eV, is highest (0.87) at the upper end of that range. Within 1.5 eV of the Fermi level it is lowest (0.23) at +0.80 eV."]}, "run_times": {"this_property": ["Our DFT code, r²SCAN single point with density of states, 2 runs (8 atoms, 500 k-points, 3,240-point k-mesh for the density of states): 36 to 40 s each on 16 vCPUs (AMD EPYC).", "Of these, the runs added for the analysis of the shells (methods run: r²SCAN) used 9.6 vCPU-minutes.", "Of these, the runs added for the analysis of the Fermi level (methods run: r²SCAN) used 11 vCPU-minutes.", "A calculation may also rest on runs that weren't added for it."]}}